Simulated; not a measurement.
{"formula": "CuFeO3", "space_group": "R-3", "property": "surface energy and band edges", "of": {"face": "(0 1 -1 2)", "termination": "2 O, with CuFe at 0.37 Å beneath it as cut"}, "method": {"name": "r²SCAN+U (U = 2.5 eV on Fe) on a slab, with HSE06 for the band edges that are marked so", "program": "dft"}, "notes": ["The cut breaks 7.5 Cu–O (1.97 Å) and 7.5 Fe–O (1.93 Å) bonds per nm², for the two new faces together.", "With a U, the d or f electrons at a face may have several states, and no other was sought.", "The slab is bare and stoichiometric. A learned potential (PET-OMat) chose its cut and starting positions, from which r²SCAN+U relaxed it, with its middle held.", "The remaining notes are on the crystal's structure and ground state.", "r²SCAN binds monovalent Cu in oxides too weakly against divalent Cu and the metal, by about 0.1 eV for each Cu atom in our test against measurement. So it makes Cu₂O unstable against CuO and Cu, though the real one is stable.", "r²SCAN+U can choose the wrong magnetic order, or give one to a crystal that really has none."], "caution": "Some of these results are doubtful; see the notes after them.", "structure": {"cell": {"a": 4.985, "c": 13.601}, "sites": [["Cu", "6c", 0, 0, 0.1534], ["Fe", "6c", 0, 0, 0.3563], ["O", "18f", 0.0026, 0.3066, 0.7504]], "relaxed_in": "r²SCAN+U (U = 2.5 eV on Fe)", "starting_structure": "a calculated one, made by putting other elements into a structure from the Materials Project or the Crystallography Open Database and relaxing it with the learned potential PET-OMat", "slab": {"atoms": 50, "thickness_A": 18.2, "surface_cell": {"a": 4.98, "b": 5.37, "gamma": 90.0}}}, "values": {"surface_energy_J_per_m2": null, "ionisation_energy_eV": null, "electron_affinity_eV": null}, "ground_state": {"method": "r²SCAN+U", "program": "dft", "energy_above_hull_meV_per_atom": 32, "magnetic_order": "ferrimagnetic"}, "notes_on_the_results": {"notes": ["The slab, or the cell that it's set against, may not have kept the crystal's state of spins and orbitals, since the slab has under a quarter of that cell's gap. So its figures are unreliable, and none is given as a value.", "The remaining notes are on the crystal's structure and ground state.", "The crystal has moments on Cu, which has no U, and in our tests on such compounds the gap in r²SCAN+U was typically a third of HSE06's."], "on_the_method": {"known_error": "None applies, since it gives no value."}}, "run_times": {"this_property": ["The learned potential PET-OMat, first guess at the structure, which DFT may not use (10 atoms): 12 s on 4 vCPUs (Intel Xeon).", "The learned potential PET-OMat, screening and relaxations of candidate slabs, 3 runs (at most 96 atoms): from 61 s (1 face) to 2.8 min (14 faces) on 16 vCPUs, summing to 4.9 min.", "r²SCAN+U relaxation in a fixed cell (30 atoms, 25 k-points, spin-polarised, cell with vacuum, 6 steps): 1.8 min on 4 vCPUs (Intel Xeon Platinum 8124M).", "r²SCAN+U relaxation in a fixed cell, 6 runs (spin-polarised, cell with vacuum): from 54 s (50 atoms, 25 k-points, 4 steps) to 3.9 min (30 atoms, 25 k-points, 11 steps) on 16 vCPUs (Intel Xeon), summing to 15 min.", "r²SCAN+U single point, 5 runs (spin-polarised): from 47 s (10 atoms, 288 k-points) to 4.4 min (10 atoms, 2,178 k-points) on 4 vCPUs, summing to 8.8 min.", "r²SCAN+U single point, 7 runs (spin-polarised, cell with vacuum): from 17 s (30 atoms, 12 k-points) to 3.9 min (50 atoms, 121 k-points) on 16 vCPUs (Intel Xeon), summing to 12 min.", "r²SCAN+U single point with band energies, 2 runs (50 atoms, 36 k-points, spin-polarised, cell with vacuum): 68 s (bands at 14 k-points) and 4.3 min (bands at 38 k-points) on 16 vCPUs (Intel Xeon).", "r²SCAN+U single point with band energies, 2 runs (10 atoms, bands at 1 k-point, spin-polarised): 12 s (81 k-points) and 21 s (6×6×6 k-mesh) on 4 vCPUs (Intel Xeon).", "HSE06 single point with band energies (10 atoms, 81 k-points, bands at 11 k-points, spin-polarised): 41 s on 16 vCPUs (Intel Xeon).", "HSE06 single point, 3 runs (30 atoms, spin-polarised, cell with vacuum): from 2.4 min (12 k-points) to 6.4 min (20 k-points) on 16 vCPUs, summing to 12 min.", "Together these used 14 vCPU-hours.", "These runs were for 3 cuts of its faces together."]}}